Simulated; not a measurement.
{"formula": "Sr6PbO8", "space_group": "Fm-3m", "property": "relaxed structure and formation energy", "method": {"name": "r²SCAN", "program": "our DFT code", "known_error": "On oxides and halides in our tests, it missed measured formation enthalpies by 0.07 eV per atom and volumes by 1% on average. Its competing phases and elements may have used any of our builds. Put on one zero, their energies agreed within 0.13 meV per atom in nine of ten, but about one magnetic run in fifty ended in another state."}, "notes": ["A learned potential took the relaxation's first steps, and DFT finished it. No distortion of lower symmetry was looked for, except any that an order of spins or orbitals brings, so the crystal may be unstable against one.", "The values with spin–orbit coupling rest on a further run, with no atom moved. All the others leave it out. In our tests on six compounds, our DFT code and VASP differed by 0.01 eV per atom on average in the coupling's effect on the formation energy.", "The hull is built from a list of measured and predicted phases of these elements, in the same method. Most of those were relaxed by a learned potential and then loosely by DFT, which in a few left the potential's cell as it was.", "Without spin–orbit coupling, which lowers free atoms of Tl, Pb, Bi and Po, the cohesive energy is too high.", "A label such as O1 counts that element's sites, in the structure's order.", "The formation energy is relative to fcc Sr (ferromagnetic in r²SCAN, unlike the real metal; the moments lower that metal by about 8 meV per Sr atom), fcc Pb and O₂ molecules.", "Our list of phases has no other structure of this formula, so none was compared.", "The gap in r²SCAN is typically 20 to 30% too narrow, by our tests."], "structure": {"cell": {"a": 10.207}, "sites": [["Sr", "24d", 0, 0.25, 0.25], ["Pb", "4a", 0, 0, 0], ["O", "8c", 0.25, 0.25, 0.25], ["O", "24e", 0.219, 0, 0]], "relaxed_in": "r²SCAN", "before_relaxation": {"source": "a calculated one from the Alexandria database", "space_group": "Fm-3m", "cell": {"a": 10.302}, "sites": [["Sr", "24d", 0, 0.25, 0.25], ["Pb", "4a", 0, 0, 0], ["O", "8c", 0.25, 0.25, 0.25], ["O", "24e", 0.2205, 0, 0]]}}, "values": {"formation_energy_eV_per_atom": -2.629, "energy_above_hull_meV_per_atom": 18, "cohesive_energy_eV_per_atom": 5.05, "band_gap_eV": 2.11, "gap_is_direct": false, "least_direct_gap_eV": 2.19, "density_g_per_cm3": 5.38, "volume_Å3_per_atom": 17.72, "magnetic_order": "none", "formation_energy_with_spin_orbit_eV_per_atom": -2.613, "band_gap_with_spin_orbit_eV": 2.11, "least_direct_gap_with_spin_orbit_eV": 2.19, "dimensions_of_bonding": 3, "is_polar": false, "nearest_neighbours_Å": {"Pb–O": 2.24, "Sr–O": 2.55}, "neighbours": {"Sr": "6 O (2 at 2.55 and 4 at 2.57 Å) [SrO₆ octahedron, angles 76 to 104°]", "Pb": "6 O at 2.24 Å [PbO₆ octahedron]", "O1": "6 Sr at 2.55 Å", "O2": "1 Pb at 2.24 Å and 4 Sr at 2.57 Å"}, "shortest_distances_of_other_pairs_Å": {"Sr–Sr": 3.61, "Sr–Pb": 3.61}, "lowest_mixture_of_other_formulas": [{"formula": "SrO", "space_group": "Fm-3m", "share_of_atoms": 0.533, "formation_energy_eV_per_atom": -2.976, "structure_is_from": "the Materials Project"}, {"formula": "Sr2PbO4", "space_group": "Pbam", "share_of_atoms": 0.467, "formation_energy_eV_per_atom": -2.272, "structure_is_from": "the Materials Project"}], "energy_above_that_mixture_meV_per_atom": 18}, "notes_on_the_results": {"notes": ["Through its 6 O, Sr shares edges with 8 Sr and 2 Pb, and corners with 6 Sr (Sr–O–Sr 166 to 180°). Through its 6 O, Pb shares edges with 12 Sr.", "The relaxed crystal is itself among the listed phases, one from Alexandria.", "No moments survive from a start with parallel spins.", "The band gap is indirect, from X to Γ. The least direct gap lies at Γ."]}, "run_times": {"relaxation_and_ground_state": ["The learned potential PET-MAD, first guess at the structure, which DFT may not use (15 atoms): 10 s on 4 vCPUs (Intel Xeon).", "Our DFT code, r²SCAN single point, 3 runs (15 atoms): from 5 s (5×5×5 k-mesh) to 17 s (4×4×4 k-mesh, spin-polarised) on 4 vCPUs, summing to 27 s.", "Our DFT code, r²SCAN relaxation (15 atoms, 4×4×4 k-mesh, 3 steps): 14 s on 4 vCPUs (Intel Xeon Platinum 8259CL).", "Our DFT code, r²SCAN single point with band energies, 2 runs (15 atoms, 4×4×4 k-mesh): 7 s (bands at 21 k-points) and 10 s (bands at 5 k-points) on 4 vCPUs.", "Our DFT code, r²SCAN+SOC single point with band energies (15 atoms, 3×3×3 k-mesh, bands at 9 k-points): 11 s on 4 vCPUs (AMD EPYC 9R45).", "Together these used 5.3 vCPU-minutes."]}}